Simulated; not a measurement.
{"formula": "TlMgCrF6", "space_group": "Ima2", "property": "magnetic ordering temperature, exchange couplings and magnons", "method": {"name": "r²SCAN+U (U = 1 eV on Cr) fit to collinear orders' energies, with a classical Monte Carlo", "program": "The DFT code and UppASD 6.0.2", "known_error": "On oxides and fluorides with a U it was mostly too low, and came within a quarter of the measured ordering temperature for 7 of 9 in our first test but only 1 of 11 in a second, where it gave 0.1 to 2 times the measured one, and it was far too high for a ferromagnetic iodide."}, "notes": ["These values belong to the calculated collinear order, which may well not be the real one, and another order would have others.", "The couplings are from the energies of collinear orders, with the relaxed crystal held. 19 runs were made, in cells of up to 72 atoms. The k-meshes have 12 to 24 points.", "The model leaves out anisotropy, which can hold a collinear order against a small gain.", "The Curie–Weiss temperature is much rougher than an ordering temperature, and can have the wrong sign where couplings compete.", "A coupling's neighbours are the number of such pairs that an atom of its first site has, on average.", "With the same couplings, quantum spins S would have mean-field and Curie–Weiss temperatures (S + 1)/S times as large as these classical ones.", "With a U the couplings and magnons may still be too strong. Classical spins order too low, which can hide that in the temperature.", "The values leave out spin–orbit coupling.", "The remaining notes are on the crystal's structure and ground state.", "In our tests on five chlorides and bromides, the gap in r²SCAN with a U was up to 1.5 eV too narrow. We have tested no fluoride, whose gap may be several eV too narrow.", "r²SCAN+U can choose the wrong magnetic order, or give one to a crystal that really has none."], "caution": "Some of these results are doubtful; see the notes after them.", "values": {"neel_temperature_K": null, "mean_field_temperature_K": null, "curie_weiss_temperature_K": -1.2, "model_keeps_the_order": false, "magnon_bandwidth_meV": null, "mean_spins_with_what_they_induce_μB": {"Cr": 3.0}, "chief_couplings": [{"pair": "Cr–Cr", "distance_Å": 3.64, "neighbours": 1, "spins": "opposed", "J_meV": -0.27}, {"pair": "Cr–Cr", "distance_Å": 3.64, "neighbours": 1, "spins": "opposed", "J_meV": -0.26}, {"pair": "Cr–Cr", "distance_Å": 6.27, "neighbours": 2, "spins": "opposed", "J_meV": 0.02}, {"pair": "Cr–Cr", "distance_Å": 6.27, "neighbours": 2, "spins": "opposed", "J_meV": 0.01}, {"pair": "Cr–Cr", "distance_Å": 7.25, "neighbours": 10, "spins": "parallel", "J_meV": 0.0}, {"pair": "Cr–Cr", "distance_Å": 7.27, "neighbours": 2, "spins": "parallel", "J_meV": 0.07}]}, "structure": {"cell": {"a": 7.252, "b": 10.238, "c": 7.271}, "sites": [["Tl", "4b", 0.25, 0.1605, 0], ["Mg", "4a", 0, 0, 0.4061], ["Cr", "4b", 0.25, 0.7498, 0.1515], ["F", "4b", 0.25, 0.0732, 0.3909], ["F", "4b", 0.25, 0.6865, 0.4015], ["F", "8c", 0.0592, 0.6305, 0.095], ["F", "8c", 0.0634, 0.6253, 0.7055]], "relaxed_in": "r²SCAN+U (U = 1 eV on Cr)", "starting_structure": "a calculated one from the Alexandria database"}, "ground_state": {"method": "r²SCAN+U", "program": "dft", "energy_above_hull_meV_per_atom": 0, "magnetic_order": "antiferromagnetic", "kind_of_order_is_decided_in_this_method": false}, "notes_on_the_results": {"notes": ["They are fitted to E = −Σ J e·e over pairs of unit vectors, so a positive J favours parallel spins. There are 12 couplings, out to 7.3 Å, which take in those of longer bonds. The fit misses the energies by 0.00 meV per spin, where those energies span 0.59 meV per spin. One of the orders lies 0.06 meV per spin below the calculated order.", "All of one atom's couplings add up to: Cr +0.61 meV. In such a sum each counts as positive where it favours this order. In the model, parallel spins lie 0.47 meV per spin above this order, with the structure held.", "Cooled in UppASD, the model ends in another collinear order, 0.06 meV per spin below this order. That gain is 16.0% of the cooled state's energy. In that state the Cr–Cr pairs at 6.27 Å that are opposed in this order have a mean cosine of +1.00, and the Cr–Cr pairs at 7.25 Å that are parallel in this order have a mean cosine of −0.60.", "In a classical Monte Carlo (UppASD) the cooled state orders at 1.3 K, against 2.8 K in mean field. Since that state isn't the collinear order that was calculated, neither of its temperatures is given as a value.", "The remaining notes are on the crystal's structure and ground state.", "The crystal's relaxation began in space group Imma with 18 atoms in the primitive cell, and didn't keep that symmetry.", "The magnetic order is undecided, since the lowest states are too close to rank with confidence.", "The gap depends on the order: in r²SCAN+U and on the same k-points, another state, with a net moment of 3.0 μB per formula unit, has a gap that is 0.45 eV narrower."]}, "run_times": {"this_property": ["r²SCAN+U single point, 19 runs (spin-polarised): from 18 s (36 atoms, 24 k-points) to 3.1 min (72 atoms, 12 k-points) on 16 vCPUs, summing to 14 min.", "UppASD, classical Heisenberg Monte Carlo temperature scan with the model's ground state (4 spins and 36 couplings per cell, supercells of some thousands of spins): 23 s on 16 vCPUs (Intel Xeon).", "Together these used 3.8 vCPU-hours."]}}